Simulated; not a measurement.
{"formula": "C14H15ClO2S", "space_group": "P-1", "property": "electric field gradients and quadrupole couplings", "method": {"name": "r²SCAN+rVV10", "program": "dft", "known_error": "In our tests on 74 crystals, 83 quadrupole couplings of various elements lay typically 10% from the measured ones, and within 25% four times in five, though small ones can be far off."}, "notes": ["The gradients are for atoms at rest. Vzz is the tensor's principal value of largest size. A coupling is the size of eQVzz/h, for the isotope's tabulated quadrupole moment Q (Stone, IAEA, INDC(NDS)-0833, 2021). A site's number counts its element's sites in the structure's order.", "Our tests had no ²H. Where water or a CH₃, NH₃ or NH₄ group turns, a measured coupling is an average, and can be far smaller.", "The remaining notes are on the crystal's structure and ground state.", "In a crystal of molecules, the gap in r²SCAN+rVV10 was typically 35 to 45% narrower than by G₀W₀ in our tests."], "caution": "Some of these results are doubtful; see the notes after them.", "values": {"sites": {"C1": {"Vzz_1e21_V_per_m2": 1.0, "asymmetry": 0.46}, "C2": {"Vzz_1e21_V_per_m2": 2.33, "asymmetry": 0.16}, "C3": {"Vzz_1e21_V_per_m2": 1.71, "asymmetry": 0.4}, "C4": {"Vzz_1e21_V_per_m2": -3.35, "asymmetry": 0.73}, "C5": {"Vzz_1e21_V_per_m2": 1.97, "asymmetry": 0.49}, "C6": {"Vzz_1e21_V_per_m2": 1.09, "asymmetry": 0.53}, "C7": {"Vzz_1e21_V_per_m2": 0.66, "asymmetry": 0.66}, "C8": {"Vzz_1e21_V_per_m2": 2.24, "asymmetry": 0.32}, "C9": {"Vzz_1e21_V_per_m2": 1.89, "asymmetry": 0.2}, "C10": {"Vzz_1e21_V_per_m2": -3.8, "asymmetry": 0.28}, "C11": {"Vzz_1e21_V_per_m2": 1.14, "asymmetry": 0.43}, "C12": {"Vzz_1e21_V_per_m2": 0.79, "asymmetry": 0.7}, "C13": {"Vzz_1e21_V_per_m2": -3.35, "asymmetry": 0.94}, "C14": {"Vzz_1e21_V_per_m2": 1.29, "asymmetry": 0.2}, "H1": {"Vzz_1e21_V_per_m2": 2.75, "asymmetry": 0.01, "isotope": "2H", "quadrupole_coupling_size_MHz": 0.19, "highest_NQR_line_MHz": 0.143}, "H2": {"Vzz_1e21_V_per_m2": 2.9, "asymmetry": 0.06, "isotope": "2H", "quadrupole_coupling_size_MHz": 0.2, "highest_NQR_line_MHz": 0.153}, "H3": {"Vzz_1e21_V_per_m2": 2.7, "asymmetry": 0.01, "isotope": "2H", "quadrupole_coupling_size_MHz": 0.187, "highest_NQR_line_MHz": 0.141}, "H4": {"Vzz_1e21_V_per_m2": 2.69, "asymmetry": 0.03, "isotope": "2H", "quadrupole_coupling_size_MHz": 0.186, "highest_NQR_line_MHz": 0.141}, "H5": {"Vzz_1e21_V_per_m2": 2.8, "asymmetry": 0.01, "isotope": "2H", "quadrupole_coupling_size_MHz": 0.193, "highest_NQR_line_MHz": 0.145}, "H6": {"Vzz_1e21_V_per_m2": 2.78, "asymmetry": 0.01, "isotope": "2H", "quadrupole_coupling_size_MHz": 0.192, "highest_NQR_line_MHz": 0.144}, "H7": {"Vzz_1e21_V_per_m2": 2.76, "asymmetry": 0.03, "isotope": "2H", "quadrupole_coupling_size_MHz": 0.191, "highest_NQR_line_MHz": 0.144}, "H8": {"Vzz_1e21_V_per_m2": 2.85, "asymmetry": 0.06, "isotope": "2H", "quadrupole_coupling_size_MHz": 0.197, "highest_NQR_line_MHz": 0.15}, "H9": {"Vzz_1e21_V_per_m2": 2.91, "asymmetry": 0.06, "isotope": "2H", "quadrupole_coupling_size_MHz": 0.201, "highest_NQR_line_MHz": 0.154}, "H10": {"Vzz_1e21_V_per_m2": 2.67, "asymmetry": 0.03, "isotope": "2H", "quadrupole_coupling_size_MHz": 0.185, "highest_NQR_line_MHz": 0.14}, "H11": {"Vzz_1e21_V_per_m2": 2.81, "asymmetry": 0.01, "isotope": "2H", "quadrupole_coupling_size_MHz": 0.194, "highest_NQR_line_MHz": 0.146}, "H12": {"Vzz_1e21_V_per_m2": 2.66, "asymmetry": 0.04, "isotope": "2H", "quadrupole_coupling_size_MHz": 0.184, "highest_NQR_line_MHz": 0.14}, "H13": {"Vzz_1e21_V_per_m2": 2.74, "asymmetry": 0.03, "isotope": "2H", "quadrupole_coupling_size_MHz": 0.189, "highest_NQR_line_MHz": 0.144}, "H14": {"Vzz_1e21_V_per_m2": 2.77, "asymmetry": 0.01, "isotope": "2H", "quadrupole_coupling_size_MHz": 0.192, "highest_NQR_line_MHz": 0.144}, "H15": {"Vzz_1e21_V_per_m2": 2.81, "asymmetry": 0.04, "isotope": "2H", "quadrupole_coupling_size_MHz": 0.194, "highest_NQR_line_MHz": 0.147}, "O1": {"Vzz_1e21_V_per_m2": 16.3, "asymmetry": 0.25, "isotope": "17O", "quadrupole_coupling_size_MHz": 10.1, "highest_NQR_line_MHz": 2.99}, "O2": {"Vzz_1e21_V_per_m2": 14.3, "asymmetry": 0.3, "isotope": "17O", "quadrupole_coupling_size_MHz": 8.85, "highest_NQR_line_MHz": 2.61}, "S": {"Vzz_1e21_V_per_m2": -19.0, "asymmetry": 0.26, "isotope": "33S", "quadrupole_coupling_size_MHz": 32.0, "highest_NQR_line_MHz": 16.2}, "Cl": {"Vzz_1e21_V_per_m2": 34.6, "asymmetry": 0.08, "Vzz_axis": "towards a neighbouring C", "isotope": "35Cl", "quadrupole_coupling_size_MHz": 68.3, "highest_NQR_line_MHz": 34.2}}}, "structure": {"cell": {"a": 6.262, "b": 8.873, "c": 11.757, "alpha": 74.26, "beta": 77.9, "gamma": 88.01}, "sites": [["C", "2i", 0.0077, 0.2597, 0.3849], ["C", "2i", 0.0261, 0.921, 0.8516], ["C", "2i", 0.0511, 0.4349, 0.3248], ["C", "2i", 0.0587, 0.9399, 0.1301], ["C", "2i", 0.0577, 0.2032, 0.8253], ["C", "2i", 0.09, 0.6856, 0.134], ["C", "2i", 0.123, 0.2301, 0.4911], ["C", "2i", 0.2384, 0.9269, 0.785], ["C", "2i", 0.2721, 0.2085, 0.7603], ["C", "2i", 0.2776, 0.7661, 0.068], ["C", "2i", 0.2794, 0.4708, 0.343], ["C", "2i", 0.3381, 0.3236, 0.4354], ["C", "2i", 0.3563, 0.0687, 0.7414], ["C", "2i", 0.481, 0.7178, -0.0002], ["H", "2i", 0.0264, 0.276, 0.5628], ["H", "2i", 0.0651, 0.1889, 0.1111], ["H", "2i", 0.0759, 0.4954, 0.6356], ["H", "2i", 0.0863, 0.192, 0.323], ["H", "2i", 0.1659, 0.7718, 0.5892], ["H", "2i", 0.1467, 0.1058, 0.5308], ["H", "2i", 0.2745, 0.576, 0.3747], ["H", "2i", 0.3114, 0.8201, 0.7693], ["H", "2i", 0.3688, 0.3161, 0.7268], ["H", "2i", 0.4011, 0.4936, 0.2581], ["H", "2i", 0.4146, 0.3527, 0.5024], ["H", "2i", 0.4011, 0.3283, 0.9432], ["H", "2i", 0.4428, 0.6265, 0.9605], ["H", "2i", 0.4545, 0.2543, 0.3888], ["H", "2i", 0.4442, 0.1816, 0.0723], ["O", "2i", 0.1833, 0.5441, 0.8454], ["O", "2i", 0.2623, 0.9206, 0.0664], ["S", "2i", 0.0469, 0.4828, 0.1643], ["Cl", "2i", 0.3773, 0.9301, 0.3408]], "relaxed_in": "r²SCAN+rVV10", "starting_structure": "a measured one from the Crystallography Open Database"}, "ground_state": {"method": "r²SCAN+rVV10", "program": "dft", "energy_above_hull_meV_per_atom": 193, "magnetic_order": "none"}, "notes_on_the_results": {"notes": ["By Löwdin's projections, Cl's p orbital along the axis of Vzz holds 1.28 electrons, and the two across it 1.94 each on average. These counts move charge from anions to cations, so they compare only between sites with like neighbours, and to about 0.03 electron. In our tests such counts followed large changes of a gradient, but not always those of about 10%.", "Where the asymmetry is near 1, Vzz's sign and axis say little."]}, "run_times": {"this_property": ["r²SCAN+rVV10 single point with electric field gradients (66 atoms, 72 k-points): 23 s on 16 vCPUs (AMD EPYC).", "r²SCAN+rVV10 single point (66 atoms, 72 k-points): 43 s on 16 vCPUs (AMD EPYC).", "Together these used 18 vCPU-minutes."]}}